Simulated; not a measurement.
{"formula": "TiBe12", "space_group": "I4/mmm", "property": "the elastic constants, and the bulk, shear and Young's moduli", "method": {"name": "small strains, starting from the crystal as relaxed in PBE", "program": "our DFT code", "run_in": "PBE", "as_run": ["Our DFT code strained the relaxed crystal, in PBE."], "in_general": "The cell is strained slightly along each independent direction, its atoms are relaxed, and the elastic constants are read from the stresses, in the ground state's own method and magnetic order. The moduli are Hill's means for a dense polycrystal at 0 K. They say how a perfect crystal gives at first, and nothing of when it yields or breaks. Our DFT code, VASP or ABINIT gives the forces and stresses, and our own scripts fit the constants to them. Outside our DFT code they also relax the atoms, and they correct VASP's stress for its cutoff."}, "notes": ["Our DFT code strained the relaxed crystal, in PBE."], "structure": {"cell": {"a": 7.322, "c": 4.155}, "sites": [["Ti", "2a", 0, 0, 0], ["Be", "8f", 0.25, 0.25, 0.25], ["Be", "8i", 0.3511, 0, 0], ["Be", "8j", 0.2824, 0.5, 0]], "relaxed_in": "PBE", "starting_structure": "a calculated one from the Materials Project"}, "values": {"bulk_modulus_in_GPa": 127, "shear_modulus_in_GPa": 134, "Young's_modulus_in_GPa": 298}, "notes_on_the_results": {"notes": ["Elastic constants in GPa (atoms relaxed under strains of about 2%, x along a and y in the plane of a and b): C₁₁ = 353, C₁₂ = −0.9, C₁₃ = 36.0, C₃₃ = 292, C₄₄ = 127, C₆₆ = 116.", "A polycrystal, by Hill's mean: bulk modulus 127 GPa, shear modulus 134 GPa, Young's modulus 298 GPa, Poisson's ratio 0.11."]}, "run_times": {"this_calculation": ["Our DFT code, PBE relaxation in a fixed cell for the elastic constants, 4 runs (13 atoms, 16×16×16 k-mesh): from 16 s (4 steps) to 41 s (5 steps) on 16 vCPUs (AMD EPYC), summing to 1.8 min."]}}